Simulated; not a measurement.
{"formula": "Na3Tl3CoBr8", "space_group": "R-3m", "property": "relaxed structure and formation energy", "method": {"name": "r²SCAN+U+rVV10 (U = 2.3 eV on Co)", "program": "our DFT code", "known_error": "On oxides and halides with a U in our tests, it missed measured formation enthalpies by 0.03 eV per atom and volumes by 2% on average. Its competing phases and elements may have used any of our builds. Put on one zero, their energies agreed within 0.13 meV per atom in nine of ten, but about one magnetic run in fifty ended in another state."}, "notes": ["A learned potential took the relaxation's first steps, and DFT finished it. No distortion of lower symmetry was looked for, except any that an order of spins or orbitals brings, so the crystal may be unstable against one.", "The values with spin–orbit coupling rest on a further run, with no atom moved and the spins started along c. All the others leave it out. In our tests on six compounds, our DFT code and VASP differed by 0.01 eV per atom on average in the coupling's effect on the formation energy.", "The hull is built from a list of measured and predicted phases of these elements, in the same method. Most of those were relaxed by a learned potential and then loosely by DFT, which in a few left the potential's cell as it was.", "The energies of the metals with a U, and of O₂, F₂ and Cl₂, each have a shift that is fitted to measured formation enthalpies.", "A label such as Br1 counts that element's sites, in the structure's order.", "The formation energy is relative to bcc Na, hcp Tl, Co's fitted energy and solid Br₂.", "Our list of phases has no other structure of this formula, so none was compared.", "Its gap is called direct or indirect in the zone of the magnetic cell, which is twice as large as the crystal's primitive cell and folds its bands.", "In our tests on five chlorides and bromides, the gap in r²SCAN with a U was up to 1.5 eV too narrow.", "r²SCAN+U+rVV10 can choose the wrong magnetic order, or give one to a crystal that really has none."], "caution": "Some of these results are doubtful; see the notes after them.", "structure": {"cell": {"a": 8.406, "c": 22.946}, "sites": [["Na", "9d", 0.5, 0, 0.5], ["Tl", "9e", 0.5, 0, 0], ["Co", "3b", 0, 0, 0.5], ["Br", "6c", 0, 0, 0.2377], ["Br", "18h", 0.1507, 0.8493, 0.565]], "relaxed_in": "r²SCAN+U+rVV10 (U = 2.3 eV on Co)", "before_relaxation": {"source": "a calculated one from the Alexandria database", "space_group": "R-3m", "cell": {"a": 8.658, "c": 23.042}, "sites": [["Na", "9d", 0.5, 0, 0.5], ["Tl", "9e", 0.5, 0, 0], ["Co", "3b", 0, 0, 0.5], ["Br", "6c", 0, 0, 0.238], ["Br", "18h", 0.1467, 0.8533, 0.5643]]}}, "values": {"formation_energy_eV_per_atom": -1.193, "energy_above_hull_meV_per_atom": 45, "band_gap_eV": 2.36, "gap_is_direct": true, "least_direct_gap_eV": 2.36, "density_g_per_cm3": 4.9, "volume_Å3_per_atom": 31.2, "magnetic_order": "antiferromagnetic", "kind_of_order_is_decided_in_this_method": true, "net_moment_μB_per_formula_unit": 0.0, "formation_energy_with_spin_orbit_eV_per_atom": -1.157, "band_gap_with_spin_orbit_eV": 2.31, "dimensions_of_bonding": 3, "is_polar": false, "nearest_neighbours_Å": {"Co–Br": 2.65, "Na–Br": 2.92, "Tl–Br": 3.27}, "neighbours": {"Na": "6 Br (2 at 2.92 and 4 at 2.95 Å) [NaBr₆ octahedron, angles 78 to 102°]", "Tl": "6 Br (2 at 3.27 and 4 at 3.29 Å) [TlBr₆ octahedron, angles 71 to 109°]", "Co": "6 Br at 2.65 Å [CoBr₆ octahedron]", "Br1": "3 Na at 2.92 Å and 3 Tl at 3.27 Å", "Br2": "1 Co at 2.65 Å, 2 Na at 2.95 Å and 2 Tl at 3.29 Å"}, "lowest_mixture_of_other_formulas": [{"formula": "Tl3CoBr5", "space_group": "I4/mcm", "share_of_atoms": 0.6, "formation_energy_eV_per_atom": -0.864, "structure_is_by_analogy": true}, {"formula": "NaBr", "space_group": "Fm-3m", "share_of_atoms": 0.4, "formation_energy_eV_per_atom": -1.8, "structure_is_from": "the Materials Project"}], "energy_above_that_mixture_meV_per_atom": 45}, "notes_on_the_results": {"notes": ["Through its 6 Br, Na shares edges with 4 Na, 4 Tl and 2 Co, and corners with 6 Tl. Through its 6 Br, Tl shares edges with 4 Na, 4 Tl and 2 Co, and corners with 6 Na. Through its 6 Br, Co shares edges with 6 Na and 6 Tl.", "The spins lie 8.4 Å or more apart and hardly couple, so they would be paramagnetic at all but the lowest temperatures.", "Occupations of the d shells' natural orbitals, out of 1 for each spin, with U = 2.3 eV on Co: Co, majority 1.00 × 5 and minority 1.00 × 2, 0.13 × 2, 0.03.", "The electrons with a U may settle in several states, and this is the lowest that a search found in this cell."]}, "run_times": {"relaxation_and_ground_state": ["The learned potential PET-OMat, first guess at the structure, which DFT may not use (15 atoms): 9 s on 4 vCPUs (AMD EPYC).", "Our DFT code, r²SCAN+U+rVV10 single point, 7 runs (15 atoms): from 9 s (25 k-points, light settings) to 26 s (25 k-points, spin-polarised) on 4 vCPUs (Intel Xeon), summing to 1.9 min.", "Our DFT code, r²SCAN+U+rVV10 single point, 5 runs (30 atoms, spin-polarised, light settings): from 8 s (8 k-points) to 23 s (16 k-points) on 16 vCPUs (Intel Xeon), summing to 69 s.", "Our DFT code, r²SCAN+U+rVV10 search for the lowest filling of the orbitals, 2 runs (spin-polarised, light settings): 73 s (30 atoms, 4 k-points) and 8.1 min (15 atoms, 9 k-points) on 4 vCPUs (Intel Xeon).", "Our DFT code, r²SCAN+U+rVV10 relaxation, 3 runs (spin-polarised): from 17 s (15 atoms, 108 k-points, 2 steps) to 75 s (30 atoms, 54 k-points, 2 steps) on 16 vCPUs (Intel Xeon), summing to 1.9 min.", "Our DFT code, r²SCAN+U+rVV10 single point with band energies, 3 runs (30 atoms, spin-polarised): from 24 s (8 k-points, bands at 13 k-points) to 84 s (54 k-points, bands at 51 k-points) on 16 vCPUs (Intel Xeon), summing to 2.8 min.", "Our DFT code, r²SCAN+U+rVV10+SOC single point with band energies (30 atoms, 8 k-points, bands at 13 k-points): 98 s on 16 vCPUs (Intel Xeon).", "Together these used 2.8 vCPU-hours."]}}